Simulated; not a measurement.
{"material": "I4/mcm CuAl₂(110) on Fm-3m Al(111)", "family": "joints between two conductors", "design": {"substrate": "Al", "film": "CuAl2", "fit": 1}, "method": "One abrupt interface between two stoichiometric slabs in vacuum, at 0 K, with the film strained to the substrate. Indices are on the axes of each space group's standard setting. Each crystal was relaxed beforehand in r²SCAN+rVV10 in VASP. The learned potential PET-MAD ranked its faces and endings, and with D3 chose the arrangement, and but for magnetic metals and some other magnets set the film's thinning and inner displacements and each slab's far face, which DFT holds as they are. r²SCAN+rVV10 in our DFT code (PAW, 480 eV, dipole correction) relaxed up to 6 Å on each side of the interface, and the same atoms of each slab alone, for up to three pairs of endings. The values are those of the pair with the highest work of separation less the cost of its two cuts, which is the potential's less what the bare slabs gain in DFT.", "check_against_measurements": {"summary": "The works were compared with published values for 30 pairs. The 6 pairs of solid elements, whose values rest on estimated surface energies, were 0.27 J/m² off (root mean square), but the 24 of a metal on a carbide, nitride or boride, mostly measured as liquid drops and then raised by 28% (the median by which the solid metals' calculated surface energies exceed their liquids' measured surface tensions), were 1.3 J/m² too high on average, and their differences hardly beat predicting none (1.15 against 1.26 J/m²). The work functions of 41 faces, nearly all of elements, were 0.31 eV off, and 0.11 eV too low on average. Works between other compounds, and the distance, are unchecked. About a fifth of the library was added after this comparison: most of its magnets, ordered alloys and semimetals, every crystal of over 24 atoms, and those with Pr, Nd or a noble gas.", "properties": {"work of separation": {"bar": "missed, with an error in a change of 1.18 J/m², against a bar of 0.45 and 1.44 for predicting no change", "least_change_taken_as_resolved": "1.45 J/m²"}, "contact potential": {"bar": "missed, with an error in a change of 0.41 eV, against a bar of 0.30 and 0.82 for predicting no change", "least_change_taken_as_resolved": "0.45 eV"}}}, "warnings": ["Nothing tests how far the two crystals would react in time, or whether this interface could be grown. Other faces, endings or oxygen contents can give very different values."], "substrate": {"formula": "Al", "space_group": "Fm-3m", "lattice_lengths_A": [3.978, 3.978, 3.978], "face": "(111)", "cells_in_the_ending": 1, "outer_planes_before_relaxing": "Al, Al at 2.3 Å", "bare_work_function_eV": 4.11}, "film": {"formula": "CuAl2", "space_group": "I4/mcm", "lattice_lengths_A": [5.99, 5.99, 4.791], "face": "(110)", "cells_in_the_ending": 1, "outer_planes_before_relaxing": "Al, Cu₂ at 0.8 Å, Al at 1.5 Å, Al₂ at 2.9 Å", "on_the_relaxed_bare_face": "each element's outermost atom lies at a depth of 0.0 Å for Al and 0.5 Å for Cu", "note": "The lattice lengths are the unstrained crystal's, and the bare levels the strained film's.", "bare_work_function_eV": 4.48}, "fit": "1 cell of CuAl₂(110) on 3 of Al(111), with [1-11] along [1-21], in 20.6 Å² and 36 atoms; the film is strained by +1.7% and −0.4% in the plane and −0.4% along its normal", "values": {"work_of_separation_J_per_m2": 2.03, "shortest_distance_across_A": 2.66, "contact_potential_eV": 0.36}, "standard_errors": {"work_of_separation_J_per_m2": 0.01, "contact_potential_eV": 0.03, "shortest_distance_across_A": 0.04}, "definitions": {"work_of_separation_J_per_m2": "The energy to part the interface into two relaxed slabs, with the film still strained.", "shortest_distance_across_A": "The shortest distance between an atom of the substrate and one of the film.", "contact_potential_eV": "The film's work function less the substrate's, on the bare faces that join.", "standard_errors": "Rough allowances for tied endings, a field in a slab, charge in r²SCAN's bands or a semimetal's gap on the k-mesh. They aren't statistical, and leave out the method's own error."}, "search": ["the learned potential PET-MAD, with D3's dispersion, relaxed 32 placings of 2 pairs of endings, and has a work of separation of 2.38 J/m² for this one", "CuAl₂ ends, before relaxing and in one cell of its face, in Al, Cu₂ at 0.8 Å, Al at 1.5 Å, Al₂ at 2.9 Å"], "other_endings": ["in the same DFT with CuAl₂ ending in Al₂, Al at 1.3 Å, Cu₂ at 2.1 Å, Al at 2.9 Å, which ranks 0.03 J/m² behind: contact potential +0.42 eV and work of separation 2.00 J/m², with a bare work function of 4.54 eV for CuAl₂ and Al–Al nearest across (its joined cell's furthest atom, of Al, moved 0.13 Å)", "another pair of endings ties with the first, in this ranking or in the potential's alone, so its values could have come first"], "bonding": "shortest distance across 2.66 Å (Cu–Al, the film's atom first); contacts within 1.17 times their covalent radii and 0.7 Å of both atoms' shortest: Cu–Al 29.2 per nm² at 2.66–2.96 Å, Al–Al 14.6 per nm² at 2.67–2.83 Å", "structure": {"cell_A": [[0.0, 4.872, 0.0], [-4.219, -2.436, 0.0], [0.0, 0.0, 38.4]], "symbols": "Al Al Al Al Al Al Al Al Al Al Al Al Al Al Al Al Al Al Al Al Al Cu Cu Al Al Al Al Cu Cu Al Al Al Al Cu Cu Al", "substrate_atoms": 18, "positions_from_the_learned_potential_A": [[-1.41, 0.8, 7.05], [-2.81, 1.62, 9.37], [-2.81, 0.0, 11.66], [-1.41, 0.81, 13.96], [-2.81, 1.6, 16.25], [-2.82, 0.0, 18.95], [-2.81, 3.24, 7.05], [-4.22, -0.82, 9.37], [-4.22, 2.44, 11.66], [-2.81, -1.62, 13.96], [-4.2, -0.8, 16.26], [-4.2, 2.4, 18.44], [-0.0, 3.24, 7.05], [-1.4, 4.06, 9.37], [-1.41, 2.44, 11.66], [-0.0, 3.25, 13.96], [-1.43, -0.79, 16.25], [-1.43, 2.48, 18.44], [-1.35, 2.45, 31.35], [-4.2, -2.37, 31.35], [-2.78, 0.04, 30.05], [-0.66, 3.69, 29.23], [-2.77, 2.48, 29.23], [-0.67, 1.26, 28.53], [-3.45, 1.21, 27.14], [-2.1, -1.13, 27.14], [-0.66, 1.25, 25.81], [-2.77, 2.47, 25.04], [-0.66, 3.69, 25.04], [-2.77, 0.04, 24.4], [-1.37, 2.47, 22.95], [-4.18, -2.4, 22.95], [-2.8, 0.03, 21.78], [-0.65, 3.67, 20.71], [-2.79, 2.5, 20.69], [-0.7, 1.23, 20.65]], "relaxed_positions_A": [[-1.41, 0.8, 7.05], [-2.81, 1.62, 9.37], [-2.81, 0.0, 11.66], [-1.41, 0.81, 13.96], [-2.82, 1.63, 16.28], [-2.81, 0.02, 19.09], [-2.81, 3.24, 7.05], [-4.22, -0.82, 9.37], [-4.22, 2.44, 11.66], [-2.81, -1.62, 13.96], [-4.21, -0.78, 16.28], [-4.2, 2.43, 18.51], [-0.0, 3.24, 7.05], [-1.4, 4.06, 9.37], [-1.41, 2.44, 11.66], [0.0, 3.25, 13.96], [-1.44, -0.78, 16.3], [-1.42, 2.47, 18.52], [-1.36, 2.43, 31.48], [-4.21, -2.38, 31.48], [-2.79, 0.02, 30.18], [-0.68, 3.68, 29.36], [-2.79, 2.46, 29.36], [-0.68, 1.24, 28.66], [-3.46, 1.19, 27.27], [-2.11, -1.15, 27.27], [-0.67, 1.24, 25.94], [-2.78, 2.45, 25.18], [-0.67, 3.68, 25.18], [-2.78, 0.02, 24.53], [-1.37, 2.44, 23.09], [-4.18, -2.41, 23.08], [-2.79, 0.01, 21.92], [-0.64, 3.65, 20.79], [-2.78, 2.49, 20.8], [-0.69, 1.22, 20.77]], "largest_force_eV_per_A": 0.024}, "run_times": ["structure search with the learned potential PET-MAD and D3 (36 atoms): 86 s on 16 vCPUs (AMD EPYC).", "r²SCAN+rVV10 relaxation of a slab in our DFT code, 5 runs (18 to 36 atoms): 15 to 108 s each on 16 vCPUs (AMD EPYC, Intel Xeon).", "r²SCAN+rVV10 single point of a slab in our DFT code, 5 runs (18 to 36 atoms): 11 to 45 s each on 16 vCPUs (AMD EPYC)."]}